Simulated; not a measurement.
{"formula": "Ba4Ga3Si", "space_group": "Pmm2", "property": "plasma frequency and Fermi velocity", "method": {"name": "r²SCAN", "program": "The DFT code and BoltzTraP2 26.3.1", "known_error": "In our tests on 28 metals, its plasma frequencies missed the measured ones by 13% in the median and were mostly too high, most of all in the magnets Fe and FeSn, at 1.7 and 2.6 times the measured."}, "notes": ["BoltzTraP2 interpolated the bands from 756 irreducible k-points. The sums over the Fermi surface are at 300 K, without spin–orbit coupling. The plasma frequency is Drude's, unscreened. All electrons are taken to have one mean free path λ, which isn't calculated. Correlations that make electrons heavier are left out.", "These are the figures of the magnetic order that is given, and can change much with that order."], "caution": "The crystal's structure or ground state is in some doubt; see the notes after the results.", "values": {"plasma_frequency_eV": 1.03, "rms_fermi_velocity_1e5_m_per_s": 1.93, "resistivity_times_mean_free_path_1e-16_ohm_m2": 101, "lowest_plasma_frequency_eV": 0.73, "highest_plasma_frequency_eV": 1.33, "resistivity_times_mean_free_path_along_best_axis_1e-16_ohm_m2": 69.8, "resistivity_times_mean_free_path_along_worst_axis_1e-16_ohm_m2": 170}, "structure": {"cell": {"a": 4.419, "b": 4.926, "c": 12.806}, "sites": [["Ba", "1a", 0, 0, 0], ["Ba", "1b", 0, 0.5, 0.4952], ["Ba", "1c", 0.5, 0, 0.2687], ["Ba", "1d", 0.5, 0.5, 0.7861], ["Ga", "1a", 0, 0, 0.6962], ["Ga", "1b", 0, 0.5, 0.1925], ["Ga", "1c", 0.5, 0, 0.5844], ["Si", "1d", 0.5, 0.5, 0.0766]], "relaxed_in": "r²SCAN", "starting_structure": "a calculated one from the Alexandria database"}, "ground_state": {"method": "r²SCAN", "program": "dft", "energy_above_hull_meV_per_atom": 35, "magnetic_order": "antiferromagnetic"}, "notes_on_the_results": {"notes": ["The plasma frequency is 1.33 eV along a, 0.95 along b and 0.73 along c, with a root mean square of 1.03. On their own k-mesh, these sums have 0.38 states per eV and atom at the Fermi level.", "The resistivity times λ is 69.8 × 10⁻¹⁶ Ω m² along a, 105 along b and 170 along c, with a harmonic mean of 101.", "The remaining notes are on the crystal's structure and ground state.", "Only some starts reach its moments, and DFT often gives such a metal moments that the real one lacks, so this one's may not be real."]}, "run_times": {"this_property": ["r²SCAN single point with band energies, 7 runs (16 atoms, 162 k-points, spin-polarised): from 68 s (bands at 45 k-points) to 5.1 min (bands at 320 k-points) on 16 vCPUs (AMD EPYC), summing to 23 min.", "BoltzTraP2, band interpolation and Boltzmann transport, 4 runs (16 atoms): from 3 s (18 bands, 45 irreducible k-points) to 5 s (22 bands, 756 irreducible k-points) on 4 vCPUs (AMD EPYC), summing to 15 s.", "Together these used 6.2 vCPU-hours."]}}